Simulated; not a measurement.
{"formula": "Cr2O3", "space_group": "R-3c", "property": "the electronic and static permittivities, Born charges and optical vibrations at Γ", "method": {"name": "the dielectric response, starting from the crystal as relaxed in HSEsol", "program": "our DFT code", "run_in": "HSEsol", "as_run": ["Our DFT code calculated the response to a field and the vibrations at Γ by perturbation theory in HSEsol, for the relaxed crystal, in its magnetic order. The force constants come from a coarser k-mesh than usual, on which soft polar vibrations come out too soft."], "by_quantity": ["birefringence: HSEsol, of the electrons alone, at long wavelengths; in size", "refractive index: HSEsol, of the electrons alone, at long wavelengths"], "in_general": "Perturbation theory gives the electronic permittivity and, except in most magnets, the Born charges. Where it can't take the ground state's functional, another stands in. Harmonic vibrations give the ions' part. Against measurements, r²SCAN's electronic permittivity was typically 5% off (HSE06's 2%), at worst 31% high or 66% low, and the top frequency 3%. Across 120 crystals, r²SCAN's static permittivity was typically 4% off below 20, and 21% above. Our DFT code gives the electrons' response and force constants. A repeat uses VASP. Our own scripts take slopes where runs give only forces or Berry phases, impose symmetry and sum rules, find the modes, and apply Gonze and Lee's formulas."}, "caution": "Some of these results are doubtful; see the notes after them.", "values": {"electronic_permittivity": 5.37, "static_permittivity": 10.0, "refractive_index": 2.317, "birefringence": 0.043, "lowest_optical_vibration_at_Γ_in_cm⁻¹": 273, "highest_vibration_at_Γ_without_the_longitudinal_shift_in_cm⁻¹": 715, "highest_vibration_at_Γ_with_the_longitudinal_shift_in_cm⁻¹": 769}, "structure": {"cell": {"a": 4.905, "c": 13.489}, "sites": [["Cr", "12c", 0, 0, 0.153], ["O", "18e", 0.3059, 0, 0.25]], "relaxed_in": "HSEsol", "starting_structure": "a measured one from the Crystallography Open Database"}, "notes_on_the_results": {"notes": ["Our DFT code calculated the response to a field and the vibrations at Γ by perturbation theory in HSEsol, for the relaxed crystal, in its magnetic order. The force constants come from a coarser k-mesh than usual, on which soft polar vibrations come out too soft.", "Electronic permittivity ε∞, with the ions held: 5.30 in the plane of a and b and 5.50 along c, with a mean of 5.37. Well below the gap and above the vibrations, the mean gives a refractive index of 2.317, and the birefringence is 0.043, with the higher index for a field along c.", "Born charges in e, as means over directions: Cr +3.19, O −2.13 (principal values −2.87, −2.41 and −1.11).", "Static permittivity, with the ions free and the cell held: 9.51 in the plane of a and b and 11.1 along c, with a mean of 10.0. Of the 4.66 that the ions add to the mean, 2.28 comes from the vibration at 554 cm⁻¹ (kinetic energy 78% O and 22% Cr), 1.46 from that at 552 cm⁻¹ (82% O and 18% Cr) and 0.48 from that at 638 cm⁻¹ (92% O). The lowest vibration that adds 0.1 or more is at 426 cm⁻¹ (86% O and 14% Cr), and adds 0.40. The polar vibrations' mean frequency, weighted by what each adds and taken over inverse squares, is 544 cm⁻¹.", "Optical vibrations at Γ, without the longitudinal shift, run from 273 to 715 cm⁻¹, and number 27. The lowest one's kinetic energy is 96% Cr, and the highest one's 100% O. With the field that a long polar wave brings, the highest frequency in any direction is 769 cm⁻¹, and that vibration's kinetic energy is 72% O and 28% Cr."]}, "run_times": {"this_calculation": ["Our DFT code, HSEsol DFPT Γ-point phonons with their ground state (10 atoms, 50 k-points, spin-polarised): 20 min on 16 vCPUs (Intel Xeon).", "Our DFT code, HSEsol single point (10 atoms, 4×4×4 k-mesh, spin-polarised): 3.2 min on 16 vCPUs (Intel Xeon).", "Our DFT code, HSEsol DFPT permittivity and Born charges with their ground state (10 atoms, 4×4×4 k-mesh, spin-polarised): 2.2 min on 16 vCPUs (Intel Xeon).", "Together these used 6.8 vCPU-hours."]}}